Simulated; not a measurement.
{"formula": "LiU2O6", "space_group": "Pnn2", "property": "electric field gradients and quadrupole couplings", "method": {"name": "r²SCAN+U (U = 1 eV on uranium)", "program": "dft", "known_error": "In our tests on 74 crystals, none a known magnet or with a U, 83 quadrupole couplings lay typically 10% from the measured ones, but small ones can be far off, and in four salts with nearly degenerate d orbitals Fe's Mössbauer splittings were mostly 1.6 to 3 times too large."}, "notes": ["The gradients are for atoms at rest. Vzz is the tensor's principal value of largest size. A coupling is the size of eQVzz/h, for the isotope's tabulated quadrupole moment Q (Stone, IAEA, INDC(NDS)-0833, 2021). A site's number counts its element's sites in the structure's order.", "Spin–orbit coupling is left out, which can move the gradients at and beside U. In our tests it moved some heavy elements' by next to nothing, and Bi's in Bi₂Se₃ by over half.", "The gradients are those of the magnetic state, whose order, uneven filling of the orbitals or slight distortion can give a site a gradient or an asymmetry that the structure's symmetry forbids. Where it makes a site's atoms differ, the largest is given. An NQR line leaves out the hyperfine field of that order, which would split it.", "The remaining notes are on the crystal's structure and ground state.", "The ground state's moments on uranium are the spins alone, without the orbital moments that spin–orbit coupling brings. The real moments on uranium, and their order, may be quite different, or they may vanish.", "In our tests on UO₂, CeO₂ and CeF₃, the gap in r²SCAN+U was about 1 to 3 eV too narrow (against the measured gaps in Chen and Kaltsoyannis, J. Phys. Chem. C 126, 11426, 2022; Lukens et al., Chemical Science, 2023; and Itoh et al., Journal of Luminescence, 2009).", "With spin–orbit coupling a gap in r²SCAN+U is usually too narrow, so it needn't be nearer the real one than the gap without.", "r²SCAN+U can choose the wrong magnetic order, or give one to a crystal that really has none.", "With a U, an order of the f orbitals can distort a crystal far more than it really does."], "caution": "Some of these results are doubtful; see the notes after them.", "structure": {"cell": {"a": 5.111, "b": 5.41, "c": 9.305}, "sites": [["Li", "2a", 0, 0, 0], ["U", "2b", 0, 0.5, 0.1805], ["U", "2b", 0, 0.5, 0.8129], ["O", "4c", 0.1803, 0.3396, 0.0016], ["O", "4c", 0.2285, 0.8162, 0.1713], ["O", "4c", 0.2394, 0.827, 0.8222]], "relaxed_in": "r²SCAN+U (U = 1 eV on uranium)", "starting_structure": "a calculated one from the Alexandria database"}, "values": {"sites": {"Li": {"Vzz_1e21_V_per_m2": -0.082, "asymmetry": 0.15, "Vzz_axis": "at 15° to its shortest bond (to O)", "isotope": "7Li", "quadrupole_coupling_size_MHz": 0.08, "highest_NQR_line_MHz": 0.04}, "U1": {"Vzz_1e21_V_per_m2": null}, "U2": {"Vzz_1e21_V_per_m2": null}, "O1": {"Vzz_1e21_V_per_m2": 1.92, "asymmetry": 0.85, "isotope": "17O", "quadrupole_coupling_size_MHz": 1.19, "highest_NQR_line_MHz": 0.322}, "O2": {"Vzz_1e21_V_per_m2": 2.55, "asymmetry": 0.5, "isotope": "17O", "quadrupole_coupling_size_MHz": 1.58, "highest_NQR_line_MHz": 0.453}, "O3": {"Vzz_1e21_V_per_m2": 2.39, "asymmetry": 0.58, "isotope": "17O", "quadrupole_coupling_size_MHz": 1.48, "highest_NQR_line_MHz": 0.42}}}, "ground_state": {"method": "r²SCAN+U", "program": "dft", "energy_above_hull_meV_per_atom": 69, "magnetic_order": "ferromagnetic", "kind_of_order_is_decided_in_this_method": false}, "notes_on_the_results": {"notes": ["In 10²¹ V/m², Vzz comes out as −12.7 (asymmetry 0.97) at U1 and −13.2 (asymmetry 0.08) at U2. That isn't given as a value, since the f shell may be partly filled, and this calculation can't be relied on for which of its orbitals are filled.", "Where the asymmetry is near 1, Vzz's sign and axis say little.", "The remaining notes are on the crystal's structure and ground state.", "The crystal's relaxation began in space group Pnnm with 18 atoms in the primitive cell, and didn't keep that symmetry.", "The magnetic order is undecided, since the lowest states are too close to rank with confidence.", "The electrons with a U may settle in several states, and this is the lowest that a search found in this cell."]}, "run_times": {"this_property": ["r²SCAN+U single point with electric field gradients (18 atoms, 192 k-points, spin-polarised): 88 s on 16 vCPUs (Intel Xeon)."]}}